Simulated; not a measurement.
{"material": "Cd(0001) on ZrN(001) (rock salt structure)", "family": "metal films on conducting carbides and nitrides", "design": {"metal": "Cd(0001)", "substrate": "ZrN(001)"}, "interface": "Cd(0001) on ZrN(001) (rock salt structure)", "metal_structure": "hcp", "model": "A clean film on a clean face, at 0 K. It is strained to a common cell with at least six of its atoms to a layer, and never to a smaller one or a multiple of that, even where the two lattices match, so it usually meets the face at many different sites. The work of adhesion is the work to part them, or twice the metal's surface energy if that is less. The contact angle follows from it by the Young–Dupré equation.", "method": "r²SCAN+rVV10 with PAW, in the DFT code. The learned potential PET-MAD searched for the face's reconstruction and the film's placing, and DFT relaxed the lowest that it found, with the ceramic's lower half held and the film's outer layers rigid. There is no dipole correction. The metal's surface energy is for the film's own strain, by r²SCAN+rVV10, with its own PAW datasets and a smooth cutoff centred on 390 eV. The crystal was strained in the plane as the film is, and its planes' spacing was relaxed. A slab of eight such planes, with one cell in the plane and so no room to reconstruct, was relaxed along its normal, and counted from that crystal. Left free, its planes had moved sideways by under 0.5 Å. With no strain that method gives 0.46 J/m², against 0.46 at 450 eV in the DFT code. Each material's crystal and the ceramic's surface energy were calculated once beforehand, and aren't among this design's timed runs. The crystals are from the DFT code, and a surface energy whose method isn't given above is from the DFT code.", "check_against_measurements": {"summary": "The work of adhesion was compared with published wetting, mostly read at second hand (Samsonov 1980, Xiao 1996, Nicholas 1998, Frage 2002, and others). Nearly all is of liquid drops, whose works were divided by 0.78, the median ratio of the liquids' measured tensions to the calculated surface energies. Only six pairs on these crystals were scored, too few for a verdict. Changes between Ag, Cu, Co and Ni on TiN were 0.89 J/m² off, against 1.68 for predicting none. The one change of substrate was 2.7 J/m² off, against a single doubtful angle for Co on ZrN, so the least change is supported only for a change of metal. On TiN and TiC, Ag, Cu, Co and Sn came out 0.5 to 1.2 J/m² too high. Pairs that reacted in the laboratory or were disputed were left out, though some are allowed here, such as Co on TiC. The angle was not scored, and the height is unchecked. Those six are all on the rock salt structure. Two that were found later, Cu on Mo₂C and Ag on Ti₂SnC, were missed by 0.1 and 0.2 J/m². The second was calculated to wet fully, so its value is just twice silver's surface energy. The other structures are unchecked, as are films of Sb, Bi and compounds.", "properties": {"work of adhesion": {"bar": "missed, with an error in a change of 1.30 J/m² where at most 0.45 was allowed, on 4 independent changes where 8 were needed", "least_change_taken_as_resolved": "1.5 J/m²"}}}, "caution": "Some of these results are doubtful; see the notes after them.", "work_of_adhesion_J_per_m2": 0.89, "work_to_part_J_per_m2": 1.31, "work_to_part_before_sides_relax_J_per_m2": 1.59, "work_to_part_by_PET_MAD_J_per_m2": 0.8, "given_back_as_sides_relax_J_per_m2": {"film": 0.06, "ceramic": 0.22}, "contact_angle_degrees": 0, "metal_surface_energy_J_per_m2": 0.45, "ceramic_surface_energy_mean_of_both_faces_J_per_m2": 1.92, "first_layer_above_highest_ceramic_atom_angstrom": 2.99, "first_layer_to_nearest_ceramic_atom": {"Cd–Zr": {"least_angstrom": 3.15, "mean_angstrom": 3.32, "film_atoms": 15, "film_atoms_near_the_least": 14, "near_means_within_angstrom": 0.35}, "Cd–N": {"least_angstrom": 2.57, "mean_angstrom": 3.34, "film_atoms": 15, "film_atoms_near_the_least": 4, "near_means_within_angstrom": 0.35}}, "in_the_top_angstrom_of_a_cell_of_the_bare_face": "1 N and 1 Zr", "area_angstrom2": 104.8, "film_principal_strains": [-0.0249, -0.0617], "angle_as_laid_between_film_shortest_in_plane_bond_and_face_shortest_repeat_degrees": 4.4, "k_mesh": [3, 3, 1], "structure_relaxed_by_PET_MAD": {"cell_angstrom": [[3.237, 9.71, 0.0], [-9.71, 3.237, 0.0], [0.0, 0.0, 30.14]], "elements": ["Zr", "Zr", "Zr", "Zr", "Zr", "Zr", "Zr", "Zr", "Zr", "Zr", "N", "N", "N", "N", "N", "N", "N", "N", "N", "N", "Zr", "Zr", "Zr", "Zr", "Zr", "Zr", "Zr", "Zr", "Zr", "Zr", "N", "N", "N", "N", "N", "N", "N", "N", "N", "N", "Zr", "Zr", "Zr", "Zr", "Zr", "Zr", "Zr", "Zr", "Zr", "Zr", "N", "N", "N", "N", "N", "N", "N", "N", "N", "N", "Zr", "Zr", "Zr", "Zr", "Zr", "Zr", "Zr", "Zr", "Zr", "Zr", "N", "N", "N", "N", "N", "N", "N", "N", "N", "N", "Cd", "Cd", "Cd", "Cd", "Cd", "Cd", "Cd", "Cd", "Cd", "Cd", "Cd", "Cd", "Cd", "Cd", "Cd", "Cd", "Cd", "Cd", "Cd", "Cd", "Cd", "Cd", "Cd", "Cd", "Cd", "Cd", "Cd", "Cd", "Cd", "Cd", "Cd", "Cd", "Cd", "Cd", "Cd", "Cd", "Cd", "Cd", "Cd", "Cd", "Cd", "Cd", "Cd", "Cd", "Cd", "Cd", "Cd", "Cd", "Cd", "Cd", "Cd", "Cd", "Cd", "Cd", "Cd", "Cd", "Cd", "Cd", "Cd", "Cd"], "positions_angstrom": [[-4.855, 4.854, 5.649], [-4.855, 8.091, 5.649], [-4.855, 11.328, 5.649], [-1.618, 4.854, 5.649], [-1.618, 8.091, 5.649], [-1.618, 11.328, 5.649], [-8.092, 4.854, 5.649], [1.618, 4.854, 5.649], [1.618, 8.091, 5.649], [-1.618, 1.618, 5.649], [-6.473, 6.472, 5.5], [-6.473, 9.709, 5.5], [-6.473, 12.946, 5.5], [-3.236, 6.472, 5.5], [-3.236, 9.709, 5.5], [-6.473, 3.236, 5.5], [0.0, 3.236, 5.5], [0.0, 6.472, 5.5], [0.0, 9.709, 5.5], [-3.236, 3.236, 5.5], [-6.473, 3.236, 7.828], [-6.473, 6.473, 7.828], [-6.473, 9.71, 7.828], [-3.236, 3.236, 7.828], [-3.236, 6.473, 7.828], [-3.236, 9.71, 7.828], [0.0, 0.0, 7.828], [0.0, 3.236, 7.828], [0.0, 6.473, 7.828], [-0.0, 9.71, 7.828], [-4.855, 4.855, 7.828], [-4.855, 8.091, 7.828], [-4.855, 11.328, 7.828], [-1.618, 4.855, 7.828], [-1.618, 8.091, 7.828], [-4.855, 1.618, 7.828], [-8.091, 4.855, 7.828], [1.618, 4.855, 7.828], [1.618, 8.091, 7.828], [-1.618, 1.618, 7.828], [-4.856, 4.857, 10.108], [-4.855, 8.091, 10.11], [-4.857, 11.325, 10.102], [-1.619, 4.863, 10.104], [-1.618, 8.091, 10.107], [-4.857, 1.62, 10.105], [-8.09, 4.855, 10.099], [1.621, 4.859, 10.103], [1.614, 8.088, 10.101], [-1.62, 1.622, 10.098], [-6.47, 6.472, 10.221], [-6.471, 9.709, 10.213], [0.0, 0.003, 10.204], [-3.232, 6.477, 10.224], [-3.236, 9.708, 10.226], [-6.471, 3.238, 10.208], [0.003, 3.237, 10.203], [0.002, 6.474, 10.212], [0.002, 9.713, 10.216], [-3.235, 3.236, 10.213], [-6.488, 3.208, 12.423], [-6.456, 6.489, 12.428], [-6.484, 9.711, 12.429], [-3.225, 3.266, 12.414], [-3.211, 6.481, 12.438], [-3.256, 9.702, 12.425], [-0.009, -0.022, 12.405], [0.008, 3.259, 12.402], [0.012, 6.469, 12.432], [-0.009, 9.695, 12.416], [-4.841, 4.858, 12.386], [-4.854, 8.086, 12.384], [-4.862, 11.331, 12.362], [-1.615, 4.853, 12.374], [-1.611, 8.103, 12.382], [-4.861, 1.614, 12.381], [-8.096, 4.856, 12.36], [-8.086, 8.085, 12.366], [1.618, 8.096, 12.366], [-1.61, 1.626, 12.361], [-5.36, 9.545, 15.528], [-6.623, 12.204, 15.8], [-9.458, 12.365, 15.975], [-12.295, 12.574, 16.185], [-5.027, 14.488, 14.88], [-7.979, 14.631, 14.886], [-10.85, 14.754, 15.015], [-3.81, 11.98, 15.727], [-3.566, 16.724, 15.899], [-6.419, 16.936, 15.752], [-9.268, 17.05, 16.082], [-2.117, 14.3, 15.021], [-4.914, 19.458, 15.407], [-7.704, 19.641, 15.421], [-10.439, 19.863, 15.705], [-3.692, 10.464, 19.081], [-4.992, 13.044, 18.309], [-7.808, 13.236, 18.406], [-10.607, 13.422, 18.715], [-3.478, 15.361, 19.091], [-6.287, 15.578, 19.031], [-9.12, 15.787, 19.113], [-11.862, 16.031, 18.179], [-1.936, 17.76, 18.326], [-4.78, 17.944, 18.332], [-7.606, 18.144, 18.301], [-10.408, 18.379, 18.882], [-6.49, 10.602, 18.988], [-9.296, 10.773, 18.937], [-8.878, 20.726, 18.992], [-5.152, 9.708, 21.854], [-6.447, 12.297, 21.854], [-9.252, 12.513, 21.854], [-12.057, 12.728, 21.854], [-4.936, 14.67, 21.854], [-7.741, 14.886, 21.854], [-10.546, 15.102, 21.854], [-3.642, 12.081, 21.854], [-3.426, 17.044, 21.854], [-6.231, 17.26, 21.854], [-9.036, 17.475, 21.854], [-2.131, 14.454, 21.854], [-4.721, 19.633, 21.854], [-7.526, 19.849, 21.854], [-10.331, 20.064, 21.854], [-3.714, 10.427, 24.64], [-5.008, 13.016, 24.64], [-7.813, 13.232, 24.64], [-10.618, 13.448, 24.64], [-3.498, 15.39, 24.64], [-6.303, 15.605, 24.64], [-9.108, 15.821, 24.64], [-11.913, 16.037, 24.64], [-1.988, 17.763, 24.64], [-4.793, 17.979, 24.64], [-7.598, 18.194, 24.64], [-10.403, 18.41, 24.64], [-6.519, 10.643, 24.64], [-9.324, 10.858, 24.64], [-8.892, 20.784, 24.64]]}, "structure_relaxed_by_DFT": {"cell_angstrom": [[3.237, 9.71, 0.0], [-9.71, 3.237, 0.0], [0.0, 0.0, 30.14]], "elements": ["Zr", "Zr", "Zr", "Zr", "Zr", "Zr", "Zr", "Zr", "Zr", "Zr", "N", "N", "N", "N", "N", "N", "N", "N", "N", "N", "Zr", "Zr", "Zr", "Zr", "Zr", "Zr", "Zr", "Zr", "Zr", "Zr", "N", "N", "N", "N", "N", "N", "N", "N", "N", "N", "Zr", "Zr", "Zr", "Zr", "Zr", "Zr", "Zr", "Zr", "Zr", "Zr", "N", "N", "N", "N", "N", "N", "N", "N", "N", "N", "Zr", "Zr", "Zr", "Zr", "Zr", "Zr", "Zr", "Zr", "Zr", "Zr", "N", "N", "N", "N", "N", "N", "N", "N", "N", "N", "Cd", "Cd", "Cd", "Cd", "Cd", "Cd", "Cd", "Cd", "Cd", "Cd", "Cd", "Cd", "Cd", "Cd", "Cd", "Cd", "Cd", "Cd", "Cd", "Cd", "Cd", "Cd", "Cd", "Cd", "Cd", "Cd", "Cd", "Cd", "Cd", "Cd", "Cd", "Cd", "Cd", "Cd", "Cd", "Cd", "Cd", "Cd", "Cd", "Cd", "Cd", "Cd", "Cd", "Cd", "Cd", "Cd", "Cd", "Cd", "Cd", "Cd", "Cd", "Cd", "Cd", "Cd", "Cd", "Cd", "Cd", "Cd", "Cd", "Cd"], "positions_angstrom": [[-4.855, 4.854, 5.649], [-4.855, 8.091, 5.649], [-4.855, 11.328, 5.649], [-1.618, 4.854, 5.649], [-1.618, 8.091, 5.649], [-1.618, 11.328, 5.649], [-8.092, 4.854, 5.649], [1.618, 4.854, 5.649], [1.618, 8.091, 5.649], [-1.618, 1.618, 5.649], [-6.473, 6.472, 5.5], [-6.473, 9.709, 5.5], [-6.473, 12.946, 5.5], [-3.236, 6.472, 5.5], [-3.236, 9.709, 5.5], [-6.473, 3.236, 5.5], [0.0, 3.236, 5.5], [0.0, 6.472, 5.5], [0.0, 9.709, 5.5], [-3.236, 3.236, 5.5], [-6.473, 3.236, 7.828], [-6.473, 6.473, 7.828], [-6.473, 9.71, 7.828], [-3.236, 3.236, 7.828], [-3.236, 6.473, 7.828], [-3.236, 9.71, 7.828], [0.0, 0.0, 7.828], [0.0, 3.236, 7.828], [0.0, 6.473, 7.828], [0.0, 9.71, 7.828], [-4.855, 4.855, 7.828], [-4.855, 8.091, 7.828], [-4.855, 11.328, 7.828], [-1.618, 4.855, 7.828], [-1.618, 8.091, 7.828], [-4.855, 1.618, 7.828], [-8.091, 4.855, 7.828], [1.618, 4.855, 7.828], [1.618, 8.091, 7.828], [-1.618, 1.618, 7.828], [-4.851, 4.857, 10.105], [-4.851, 8.092, 10.106], [-4.858, 11.322, 10.105], [-1.614, 4.862, 10.103], [-1.62, 8.09, 10.107], [-4.86, 1.615, 10.105], [-8.087, 4.852, 10.098], [1.622, 4.858, 10.103], [1.614, 8.086, 10.104], [-1.619, 1.617, 10.099], [-6.469, 6.473, 10.195], [-6.473, 9.707, 10.183], [-0.001, -0.001, 10.191], [-3.232, 6.477, 10.199], [-3.24, 9.707, 10.21], [-6.472, 3.235, 10.18], [0.001, 3.235, 10.18], [0.0, 6.475, 10.179], [-0.002, 9.709, 10.205], [-3.237, 3.234, 10.184], [-6.476, 3.216, 12.403], [-6.452, 6.484, 12.418], [-6.493, 9.706, 12.424], [-3.224, 3.264, 12.399], [-3.204, 6.47, 12.436], [-3.269, 9.711, 12.443], [-0.004, -0.028, 12.406], [0.009, 3.264, 12.393], [0.015, 6.459, 12.422], [-0.018, 9.696, 12.424], [-4.837, 4.86, 12.359], [-4.849, 8.079, 12.355], [-4.864, 11.33, 12.357], [-1.62, 4.844, 12.359], [-1.621, 8.112, 12.358], [-4.865, 1.608, 12.352], [-8.09, 4.858, 12.336], [-8.085, 8.073, 12.347], [1.612, 8.105, 12.356], [-1.615, 1.617, 12.34], [-5.35, 9.591, 15.386], [-6.623, 12.221, 15.702], [-9.44, 12.38, 15.804], [-12.276, 12.595, 15.816], [-5.061, 14.541, 14.896], [-7.957, 14.699, 14.9], [-10.793, 14.863, 15.052], [-3.826, 11.988, 15.561], [-3.587, 16.864, 15.67], [-6.419, 17.056, 15.617], [-9.243, 17.203, 15.871], [-2.203, 14.338, 15.066], [-4.913, 19.518, 15.287], [-7.716, 19.696, 15.298], [-10.463, 19.9, 15.603], [-3.711, 10.489, 18.806], [-5.003, 13.054, 18.163], [-7.826, 13.263, 18.27], [-10.642, 13.478, 18.445], [-3.5, 15.385, 18.765], [-6.302, 15.607, 18.794], [-9.13, 15.818, 18.805], [-11.869, 16.08, 17.982], [-1.982, 17.788, 18.169], [-4.809, 17.979, 18.164], [-7.625, 18.187, 18.194], [-10.425, 18.419, 18.764], [-6.514, 10.637, 18.746], [-9.322, 10.831, 18.735], [-8.898, 20.78, 18.566], [-5.16, 9.719, 21.544], [-6.455, 12.308, 21.544], [-9.26, 12.524, 21.544], [-12.065, 12.74, 21.544], [-4.944, 14.682, 21.544], [-7.749, 14.898, 21.544], [-10.554, 15.113, 21.544], [-3.65, 12.093, 21.544], [-3.434, 17.055, 21.544], [-6.239, 17.271, 21.544], [-9.044, 17.487, 21.544], [-2.139, 14.466, 21.544], [-4.728, 19.645, 21.544], [-7.534, 19.86, 21.544], [-10.338, 20.076, 21.544], [-3.722, 10.438, 24.33], [-5.016, 13.028, 24.33], [-7.821, 13.243, 24.33], [-10.626, 13.459, 24.33], [-3.506, 15.401, 24.33], [-6.311, 15.617, 24.33], [-9.116, 15.833, 24.33], [-11.921, 16.048, 24.33], [-1.995, 17.775, 24.33], [-4.8, 17.99, 24.33], [-7.605, 18.206, 24.33], [-10.41, 18.422, 24.33], [-6.527, 10.654, 24.33], [-9.332, 10.87, 24.33], [-8.9, 20.795, 24.33]]}, "work_of_adhesion_is_capped": "The calculated work to part is larger than the metal's own work of cohesion, so the work of adhesion is the latter. The work to part is the interface's, and a margin of under about 0.1 J/m² doesn't settle which would break first.", "notes_on_the_results": {"warnings": ["To fit the cell, the film's area is reduced by over 5%. The metal's surface energy is that strained film's. The comparison with measurements used unstrained ones, so it doesn't test this one.", "The work to part, the contact angle and any cap on the work of adhesion are the strained film's too. A thick film or a drop would shed the strain, and its values would need a less strained cell.", "In every placing that PET-MAD tried, some atom left its layer, so this interface is not abrupt."]}, "run_times": ["search of a film's placings with PET-MAD (140 atoms): 114 s on 16 vCPUs (AMD EPYC).", "r²SCAN+rVV10 relaxation of a slab, 5 runs (60 to 140 atoms): 52 to 1,481 s each on 16 vCPUs (AMD EPYC, Intel Xeon).", "r²SCAN+rVV10 relaxation of a joined cell (140 atoms): 603 s on 16 vCPUs (AMD EPYC).", "r²SCAN+rVV10 relaxation of a bare slab, 2 runs (80 atoms): 210 to 334 s each on 16 vCPUs (AMD EPYC, Intel Xeon).", "r²SCAN+rVV10 relaxation of a bare film in the DFT code, 2 runs (60 atoms): 136 to 318 s each on 16 vCPUs (AMD EPYC).", "r²SCAN+rVV10 relaxation of a metal's crystal and slab, 4 runs (2 to 8 atoms): 19 to 25 s each on 16 vCPUs (AMD EPYC, Intel Xeon)."]}